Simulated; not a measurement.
{"material": "amorphous P₀.₈Sc₀.₂O₂.₃ on InP", "family": "amorphous insulators on silicon, germanium and other cubic channels", "design": {"channel": "InP", "host": "P", "guest": "Sc", "share": 0.2, "nitrogen": 0}, "what": "one periodic stack of amorphous P₀.₈Sc₀.₂O₂.₃ and InP(001), with two interfaces", "formula": "In48Sc9O118P77", "method": "A stack is periodic, with two abrupt interfaces on InP(001), and has no native oxide, interlayer, hydrogen or fixed charge. Both of the channel's faces end in In. The insulator has just enough extra anions to take the electrons of the faces' cut bonds. The insulator was melted and quenched between the faces by the learned potential PET-MAD, with every mass set to 25 u, under restraints that keep the channel whole, its back bonds free of anions, the anions apart and the film unpolarised. Then r²SCAN relaxed it for up to about eight steps at one k-point, with the channel's inner planes held, and lined up the two sides by the potentials at their atoms. The insulator's edges are medians over 5 cells of the glass alone, which PET-MAD quenched and r²SCAN relaxed. They are from PBE0 with 1/ε∞ of exact exchange, in one snapshot of PET-MAD's zero-point and 300 K vibrations. The channel's edges are HSE06's at r²SCAN's lattice, with the valence edge raised as spin–orbit coupling raises r²SCAN's. The code is our DFT code, but for the channel's lattice and spin–orbit shift and the glass's ε∞, which are VASP's.", "check_against_measurements": {"summary": "This method failed its check, against internal photoemission from one group on 12 channels and photoemission from seven groups on silicon. Between channels, a change in the insulator's conduction edge over the channel's valence edge was 0.68 eV off (root mean square), where 0.5 was allowed and predicting no change gives 0.70. A change of insulator was 0.69 eV off for electrons, against 0.64, and 0.87 for holes, against 0.92. Without silica, both were about twice as far off as predicting no change. Against internal photoemission, the conduction edges of insulators other than silica lay 0.5 eV too low on silicon, on average, and 0.5 eV too high on germanium. Barriers for holes were 0.7 eV too high on average, and Al₂O₃'s and HfO₂'s on silicon 0.9 to 2.3 eV too high. Nine of the alloy channels weren't compared, SiGe among them. The channel's gap, which the barrier for electrons subtracts, is unchecked, as are the density, the permittivity and the bonds.", "properties": {}}, "caveats": ["The potential feels no long-range field, and it sets where the ions near the interface end up, and so the interface's dipole. Melting eight pairs again in r²SCAN moved their mean barriers by up to 0.7 eV, and the standard errors leave that out.", "A stack has a gap if r²SCAN gives it over 0.3 eV at its one k-point. The others are averaged in, and the mean is unsound if they are the majority.", "By our own rule, a cell is partly crystallised if its cations' strongest Bragg peak is over half a perfect crystal's. Glassy ones have 0.15 to 0.4 of it, and some lie between.", "The hybrid's gaps of these glasses can miss those of real films by about 2 eV either way. Silica's is 9.9 eV against a measured 8.9 (Afanas'ev and Stesmans, 2000)."], "this_stack": {"electron_barrier_ev": 5.325, "hole_barrier_ev": 2.201, "r2scan_gap_at_one_k_point_ev": 0.558}, "mean_of_all_stacks": {"electron_barrier_ev": 4.974, "hole_barrier_ev": 2.552, "percent_with_a_gap": 70.0}, "partly_crystallised": false, "strongest_bragg_peak_of_the_cations": 0.192, "mean_atom_of_the_channel_faces": {"bonds_to_insulator_anions": 2.75, "bonds_to_insulator_cations": 0.25, "bonds_along_the_face": 0.0, "share_with_under_four_bonds": 0.0}, "largest_force_left_ev_angstrom": 0.233, "quench_ps": 13.8, "structure_from_learned_potential": {"lattice_angstrom": [[11.81, 0.0, 0.0], [0.0, 11.81, 0.0], [0.0, 0.0, 36.125]], "sites_fractional": [["In", 0.9933, 0.0061, 0.4147], ["In", 0.302, 0.2629, 0.4094], ["In", 0.998, 0.4983, 0.4021], ["In", 0.2316, 0.7599, 0.4178], ["In", 0.4952, 0.0057, 0.4256], ["In", 0.7503, 0.2637, 0.406], ["In", 0.5042, 0.498, 0.4111], ["In", 0.746, 0.7585, 0.4073], ["P", 0.1362, 0.3682, 0.3672], ["P", 0.394, 0.1191, 0.3678], ["P", 0.1233, 0.8836, 0.3695], ["P", 0.3655, 0.6294, 0.3751], ["P", 0.6251, 0.3836, 0.364], ["P", 0.8707, 0.123, 0.3695], ["P", 0.6143, 0.8897, 0.3734], ["P", 0.874, 0.6309, 0.3664], ["In", 0.0019, 0.2493, 0.3275], ["In", 0.2531, 0.0042, 0.3285], ["In", 0.0062, 0.756, 0.3275], ["In", 0.2518, 0.5033, 0.3278], ["In", 0.5034, 0.2514, 0.326], ["In", 0.7454, 0.9992, 0.3279], ["In", 0.4954, 0.7509, 0.3306], ["In", 0.7524, 0.5043, 0.3253], ["P", 0.125, 0.125, 0.286], ["P", 0.375, 0.375, 0.286], ["P", 0.125, 0.625, 0.286], ["P", 0.375, 0.875, 0.286], ["P", 0.625, 0.125, 0.286], ["P", 0.875, 0.375, 0.286], ["P", 0.625, 0.625, 0.286], ["P", 0.875, 0.875, 0.286], ["In", 0.0, 0.0, 0.2452], ["In", 0.25, 0.25, 0.2452], ["In", 0.0, 0.5, 0.2452], ["In", 0.25, 0.75, 0.2452], ["In", 0.5, 0.0, 0.2452], ["In", 0.75, 0.25, 0.2452], ["In", 0.5, 0.5, 0.2452], ["In", 0.75, 0.75, 0.2452], ["P", 0.125, 0.375, 0.2043], ["P", 0.375, 0.125, 0.2043], ["P", 0.125, 0.875, 0.2043], ["P", 0.375, 0.625, 0.2043], ["P", 0.625, 0.375, 0.2043], ["P", 0.875, 0.125, 0.2043], ["P", 0.625, 0.875, 0.2043], ["P", 0.875, 0.625, 0.2043], ["In", 0.0, 0.25, 0.1635], ["In", 0.25, 0.0, 0.1635], ["In", 0.0, 0.75, 0.1635], ["In", 0.25, 0.5, 0.1635], ["In", 0.5, 0.25, 0.1635], ["In", 0.75, 0.0, 0.1635], ["In", 0.5, 0.75, 0.1635], ["In", 0.75, 0.5, 0.1635], ["P", 0.125, 0.125, 0.1226], ["P", 0.375, 0.375, 0.1226], ["P", 0.125, 0.625, 0.1226], ["P", 0.375, 0.875, 0.1226], ["P", 0.625, 0.125, 0.1226], ["P", 0.875, 0.375, 0.1226], ["P", 0.625, 0.625, 0.1226], ["P", 0.875, 0.875, 0.1226], ["In", 0.9996, 0.995, 0.0822], ["In", 0.2511, 0.2506, 0.0852], ["In", 0.0059, 0.4956, 0.0837], ["In", 0.25, 0.7491, 0.0814], ["In", 0.5026, 0.9989, 0.0828], ["In", 0.7507, 0.2477, 0.0814], ["In", 0.4927, 0.5071, 0.0806], ["In", 0.7448, 0.7564, 0.0826], ["P", 0.1473, 0.3867, 0.0436], ["P", 0.3537, 0.1093, 0.0469], ["P", 0.115, 0.8676, 0.0398], ["P", 0.3625, 0.6231, 0.0368], ["P", 0.614, 0.3649, 0.0406], ["P", 0.8743, 0.1166, 0.0387], ["P", 0.6361, 0.8897, 0.0406], ["P", 0.8755, 0.6225, 0.0487], ["In", 0.021, 0.2476, 0.0136], ["In", 0.2187, 0.0012, 0.9973], ["In", 0.0065, 0.7153, 0.0017], ["In", 0.2452, 0.4792, 0.9856], ["In", 0.4576, 0.2477, 0.0089], ["In", 0.7372, 0.0355, 0.9891], ["In", 0.4757, 0.7846, 0.01], ["In", 0.7412, 0.5065, 0.0105], ["O", 0.127, 0.9994, 0.4535], ["P", 0.4107, 0.9915, 0.5163], ["O", 0.5367, 0.1506, 0.6052], ["O", 0.8851, 0.918, 0.7479], ["P", 0.4523, 0.0134, 0.9573], ["O", 0.5779, 0.9089, 0.6558], ["P", 0.1616, 0.4065, 0.4636], ["O", 0.633, 0.6414, 0.9891], ["O", 0.0815, 0.4994, 0.4526], ["O", 0.1459, 0.6702, 0.6555], ["O", 0.8788, 0.6716, 0.47], ["O", 0.9117, 0.6992, 0.8521], ["Sc", 0.0074, 0.5434, 0.8494], ["O", 0.105, 0.2862, 0.4494], ["O", 0.7068, 0.1212, 0.888], ["O", 0.3769, 0.9212, 0.6279], ["O", 0.5515, 0.2372, 0.9193], ["O", 0.0207, 0.4007, 0.5572], ["P", 0.6071, 0.6734, 0.9495], ["P", 0.9272, 0.016, 0.7714], ["O", 0.9849, 0.7019, 0.6983], ["P", 0.8004, 0.3549, 0.8671], ["P", 0.6776, 0.2089, 0.917], ["P", 0.2527, 0.015, 0.4579], ["P", 0.2156, 0.6054, 0.6245], ["P", 0.0761, 0.7628, 0.6767], ["Sc", 0.3988, 0.8169, 0.8953], ["P", 0.2854, 0.8714, 0.816], ["O", 0.0431, 0.8609, 0.8664], ["O", 0.6316, 0.769, 0.4554], ["O", 0.8705, 0.2537, 0.8572], ["O", 0.9074, 0.3457, 0.4309], ["P", 0.9391, 0.4665, 0.9665], ["O", 0.0649, 0.7166, 0.7784], ["O", 0.039, 0.5366, 0.9805], ["O", 0.8567, 0.466, 0.8723], ["P", 0.8183, 0.5263, 0.7782], ["P", 0.1543, 0.7229, 0.5069], ["O", 0.2482, 0.7781, 0.909], ["O", 0.6726, 0.5886, 0.4249], ["P", 0.7822, 0.3838, 0.6159], ["O", 0.0432, 0.7991, 0.49], ["O", 0.1372, 0.5388, 0.6012], ["O", 0.1649, 0.3949, 0.5059], ["O", 0.1239, 0.2121, 0.5373], ["O", 0.6774, 0.1528, 0.5462], ["O", 0.5225, 0.4353, 0.8063], ["O", 0.0584, 0.2217, 0.9193], ["Sc", 0.9338, 0.756, 0.7472], ["O", 0.098, 0.6189, 0.5226], ["P", 0.0652, 0.9629, 0.8379], ["O", 0.923, 0.5112, 0.8031], ["P", 0.8113, 0.8144, 0.9427], ["O", 0.1041, 0.7564, 0.9569], ["P", 0.9727, 0.2676, 0.4579], ["O", 0.4591, 0.0868, 0.6675], ["O", 0.299, 0.6839, 0.6067], ["O", 0.0064, 0.1015, 0.7586], ["O", 0.2757, 0.4057, 0.4457], ["O", 0.4912, 0.982, 0.4836], ["O", 0.8322, 0.5342, 0.9598], ["O", 0.5083, 0.2926, 0.6562], ["O", 0.6614, 0.1556, 0.6635], ["O", 0.9053, 0.3721, 0.994], ["O", 0.4971, 0.3739, 0.5914], ["O", 0.1479, 0.8886, 0.5996], ["P", 0.5324, 0.3989, 0.6301], ["O", 0.1468, 0.0217, 0.9395], ["O", 0.21, 0.794, 0.5355], ["O", 0.0176, 0.0677, 0.8551], ["P", 0.9164, 0.8119, 0.8698], ["O", 0.8328, 0.0548, 0.7984], ["P", 0.0861, 0.3558, 0.9114], ["O", 0.45, 0.969, 0.9182], ["O", 0.1511, 0.5667, 0.8181], ["O", 0.379, 0.9265, 0.9818], ["O", 0.471, 0.3291, 0.4334], ["O", 0.7688, 0.934, 0.9419], ["P", 0.1722, 0.6869, 0.9278], ["O", 0.2602, 0.1864, 0.9121], ["O", 0.676, 0.3368, 0.4535], ["O", 0.592, 0.1545, 0.4391], ["O", 0.902, 0.8607, 0.44], ["O", 0.6931, 0.6061, 0.4956], ["P", 0.6192, 0.6415, 0.4608], ["O", 0.0046, 0.7303, 0.5912], ["O", 0.4139, 0.8975, 0.5442], ["Sc", 0.2979, 0.8442, 0.5837], ["O", 0.8609, 0.4775, 0.6109], ["P", 0.5391, 0.1627, 0.646], ["O", 0.3973, 0.1313, 0.9624], ["O", 0.9745, 0.405, 0.93], ["O", 0.1873, 0.3859, 0.935], ["O", 0.4839, 0.5019, 0.6508], ["O", 0.8192, 0.2912, 0.645], ["O", 0.5666, 0.0206, 0.9758], ["O", 0.7827, 0.43, 0.7559], ["P", 0.6271, 0.4661, 0.8241], ["O", 0.7134, 0.5524, 0.8095], ["O", 0.8657, 0.0984, 0.6728], ["O", 0.1615, 0.1852, 0.9785], ["O", 0.2198, 0.7588, 0.8238], ["O", 0.1962, 0.9666, 0.8328], ["O", 0.7366, 0.3275, 0.9055], ["O", 0.4007, 0.9002, 0.6968], ["O", 0.3815, 0.3644, 0.9744], ["O", 0.5766, 0.5626, 0.9286], ["O", 0.0847, 0.3875, 0.872], ["P", 0.3746, 0.5265, 0.6804], ["P", 0.79, 0.1565, 0.6482], ["O", 0.7275, 0.1842, 0.9554], ["O", 0.4486, 0.6555, 0.8822], ["Sc", 0.3135, 0.7842, 0.7236], ["O", 0.6993, 0.3588, 0.838], ["O", 0.3106, 0.8878, 0.7762], ["O", 0.9371, 0.938, 0.5927], ["O", 0.7123, 0.7286, 0.9293], ["P", 0.9702, 0.7601, 0.4566], ["O", 0.9652, 0.3159, 0.4977], ["O", 0.4181, 0.1051, 0.5365], ["O", 0.37, 0.4356, 0.7073], ["O", 0.0185, 0.8447, 0.65], ["O", 0.8216, 0.6453, 0.7611], ["Sc", 0.3904, 0.2941, 0.9242], ["O", 0.3804, 0.6498, 0.6917], ["O", 0.5261, 0.27, 0.4978], ["O", 0.3195, 0.9269, 0.4335], ["O", 0.7452, 0.3148, 0.581], ["O", 0.278, 0.5145, 0.6494], ["P", 0.0224, 0.8547, 0.603], ["O", 0.2291, 0.7046, 0.4726], ["O", 0.0422, 0.7043, 0.4272], ["O", 0.9414, 0.1461, 0.4538], ["O", 0.2824, 0.9889, 0.4993], ["O", 0.0977, 0.6228, 0.9009], ["Sc", 0.9985, 0.5737, 0.5686], ["O", 0.2989, 0.133, 0.4503], ["P", 0.1618, 0.1486, 0.9359], ["O", 0.8592, 0.5884, 0.535], ["P", 0.8039, 0.674, 0.5105], ["P", 0.4578, 0.9359, 0.6603], ["O", 0.7749, 0.1192, 0.6071], ["O", 0.9068, 0.7911, 0.9142], ["O", 0.2586, 0.6119, 0.9495], ["P", 0.5033, 0.5445, 0.8903], ["O", 0.7848, 0.7908, 0.5212], ["O", 0.0069, 0.9278, 0.8021], ["O", 0.8514, 0.7812, 0.9804], ["Sc", 0.5227, 0.2216, 0.5521], ["P", 0.1742, 0.6655, 0.7927], ["O", 0.4312, 0.4428, 0.8967], ["O", 0.2653, 0.66, 0.7638], ["O", 0.5097, 0.7573, 0.9491], ["P", 0.5645, 0.271, 0.458], ["O", 0.8347, 0.9051, 0.8614], ["O", 0.381, 0.8788, 0.8438], ["O", 0.6058, 0.5254, 0.8645], ["O", 0.1602, 0.8186, 0.7029], ["O", 0.6637, 0.4267, 0.6327], ["Sc", 0.8394, 0.0854, 0.851], ["P", 0.0683, 0.3194, 0.5301], ["O", 0.8954, 0.1802, 0.5525], ["O", 0.5034, 0.587, 0.4642], ["P", 0.7822, 0.1832, 0.5676]]}, "structure_after_r2scan": {"lattice_angstrom": [[11.81, 0.0, 0.0], [0.0, 11.81, 0.0], [0.0, 0.0, 36.125]], "sites_fractional": [["In", 0.9887, 0.9972, 0.4137], ["In", 0.2968, 0.2577, 0.4087], ["In", 0.9972, 0.4965, 0.4031], ["In", 0.2326, 0.7516, 0.4165], ["In", 0.4909, 0.0009, 0.4245], ["In", 0.7469, 0.2574, 0.405], ["In", 0.5076, 0.4939, 0.4087], ["In", 0.7475, 0.7556, 0.4064], ["P", 0.1352, 0.3675, 0.3671], ["P", 0.3909, 0.1145, 0.3671], ["P", 0.122, 0.8781, 0.369], ["P", 0.367, 0.6258, 0.374], ["P", 0.6261, 0.3789, 0.3622], ["P", 0.8694, 0.1183, 0.3684], ["P", 0.6141, 0.887, 0.3731], ["P", 0.8733, 0.627, 0.3657], ["In", 0.0006, 0.2481, 0.3277], ["In", 0.2501, 0.0007, 0.3286], ["In", 0.0045, 0.7532, 0.3273], ["In", 0.2511, 0.5022, 0.3277], ["In", 0.5001, 0.2476, 0.326], ["In", 0.7431, 0.9966, 0.3274], ["In", 0.4956, 0.7498, 0.3305], ["In", 0.7518, 0.5028, 0.3249], ["P", 0.125, 0.125, 0.286], ["P", 0.375, 0.375, 0.286], ["P", 0.125, 0.625, 0.286], ["P", 0.375, 0.875, 0.286], ["P", 0.625, 0.125, 0.286], ["P", 0.875, 0.375, 0.286], ["P", 0.625, 0.625, 0.286], ["P", 0.875, 0.875, 0.286], ["In", 0.0, 0.0, 0.2452], ["In", 0.25, 0.25, 0.2452], ["In", 0.0, 0.5, 0.2452], ["In", 0.25, 0.75, 0.2452], ["In", 0.5, 0.0, 0.2452], ["In", 0.75, 0.25, 0.2452], ["In", 0.5, 0.5, 0.2452], ["In", 0.75, 0.75, 0.2452], ["P", 0.125, 0.375, 0.2043], ["P", 0.375, 0.125, 0.2043], ["P", 0.125, 0.875, 0.2043], ["P", 0.375, 0.625, 0.2043], ["P", 0.625, 0.375, 0.2043], ["P", 0.875, 0.125, 0.2043], ["P", 0.625, 0.875, 0.2043], ["P", 0.875, 0.625, 0.2043], ["In", 0.0, 0.25, 0.1635], ["In", 0.25, 0.0, 0.1635], ["In", 0.0, 0.75, 0.1635], ["In", 0.25, 0.5, 0.1635], ["In", 0.5, 0.25, 0.1635], ["In", 0.75, 0.0, 0.1635], ["In", 0.5, 0.75, 0.1635], ["In", 0.75, 0.5, 0.1635], ["P", 0.125, 0.125, 0.1226], ["P", 0.375, 0.375, 0.1226], ["P", 0.125, 0.625, 0.1226], ["P", 0.375, 0.875, 0.1226], ["P", 0.625, 0.125, 0.1226], ["P", 0.875, 0.375, 0.1226], ["P", 0.625, 0.625, 0.1226], ["P", 0.875, 0.875, 0.1226], ["In", 0.0017, 0.9923, 0.081], ["In", 0.2533, 0.2485, 0.0847], ["In", 0.0052, 0.4965, 0.0838], ["In", 0.2543, 0.7443, 0.0809], ["In", 0.5026, 0.9979, 0.0818], ["In", 0.7529, 0.2458, 0.0802], ["In", 0.498, 0.5017, 0.0797], ["In", 0.7493, 0.7535, 0.0819], ["P", 0.1512, 0.3898, 0.0446], ["P", 0.361, 0.1165, 0.0438], ["P", 0.1196, 0.8609, 0.0391], ["P", 0.3679, 0.6173, 0.0355], ["P", 0.6225, 0.3673, 0.0374], ["P", 0.8745, 0.1128, 0.0367], ["P", 0.6383, 0.8876, 0.0394], ["P", 0.8802, 0.6212, 0.0453], ["In", 0.0254, 0.247, 0.0157], ["In", 0.2401, 0.9891, 0.0], ["In", 0.0164, 0.7093, 0.9983], ["In", 0.2536, 0.4785, 0.9855], ["In", 0.4732, 0.2485, 0.0026], ["In", 0.7344, 0.0273, 0.9861], ["In", 0.4895, 0.7698, 0.0064], ["In", 0.7546, 0.5029, 0.0046], ["O", 0.124, 0.9971, 0.451], ["P", 0.4054, 0.9821, 0.5148], ["O", 0.5271, 0.1456, 0.6002], ["O", 0.8296, 0.9126, 0.7501], ["P", 0.471, 0.9878, 0.9542], ["O", 0.5687, 0.9194, 0.6461], ["P", 0.155, 0.3916, 0.4648], ["O", 0.6481, 0.6355, 0.981], ["O", 0.0755, 0.4852, 0.4541], ["O", 0.1007, 0.637, 0.6544], ["O", 0.8822, 0.6561, 0.4673], ["O", 0.905, 0.6865, 0.848], ["Sc", 0.0082, 0.5326, 0.8445], ["O", 0.0982, 0.2735, 0.4482], ["O", 0.6999, 0.12, 0.8904], ["O", 0.3606, 0.9248, 0.6251], ["O", 0.5464, 0.2568, 0.9132], ["O", 0.0112, 0.3818, 0.5569], ["P", 0.619, 0.6785, 0.9428], ["P", 0.8811, 0.0162, 0.7685], ["O", 0.9781, 0.7288, 0.7008], ["P", 0.8065, 0.3442, 0.8693], ["P", 0.6666, 0.2125, 0.9173], ["P", 0.2497, 0.0075, 0.4561], ["P", 0.1976, 0.596, 0.6264], ["P", 0.0694, 0.7548, 0.6731], ["Sc", 0.3938, 0.8185, 0.8875], ["P", 0.2809, 0.8688, 0.808], ["O", 0.0387, 0.8476, 0.8554], ["O", 0.631, 0.7644, 0.4534], ["O", 0.8771, 0.2415, 0.8614], ["O", 0.9031, 0.3367, 0.4291], ["P", 0.9568, 0.4567, 0.9626], ["O", 0.0591, 0.7199, 0.7766], ["O", 0.0564, 0.5232, 0.9785], ["O", 0.8602, 0.4573, 0.8715], ["P", 0.8297, 0.5073, 0.7703], ["P", 0.1569, 0.7038, 0.505], ["O", 0.2498, 0.7612, 0.9022], ["O", 0.6726, 0.5862, 0.4224], ["P", 0.7807, 0.3759, 0.612], ["O", 0.0481, 0.7846, 0.4873], ["O", 0.1414, 0.5229, 0.5984], ["O", 0.1574, 0.3742, 0.5067], ["O", 0.108, 0.1897, 0.5351], ["O", 0.6674, 0.1555, 0.5405], ["O", 0.5282, 0.3825, 0.804], ["O", 0.0898, 0.215, 0.9116], ["Sc", 0.918, 0.7644, 0.7499], ["O", 0.0967, 0.6011, 0.5197], ["P", 0.0519, 0.9544, 0.8284], ["O", 0.9225, 0.4919, 0.7998], ["P", 0.8293, 0.8213, 0.9392], ["O", 0.1094, 0.7446, 0.9522], ["P", 0.9656, 0.2572, 0.4565], ["O", 0.4469, 0.0895, 0.663], ["O", 0.2687, 0.693, 0.6133], ["O", 0.9476, 0.1003, 0.7491], ["O", 0.2697, 0.393, 0.4473], ["O", 0.4864, 0.9694, 0.4821], ["O", 0.8539, 0.5295, 0.9547], ["O", 0.4995, 0.2918, 0.6494], ["O", 0.6517, 0.1536, 0.6582], ["O", 0.914, 0.3633, 0.9891], ["O", 0.4989, 0.3702, 0.5839], ["O", 0.1285, 0.8922, 0.5895], ["P", 0.5286, 0.3955, 0.6232], ["O", 0.1623, 0.0362, 0.9483], ["O", 0.216, 0.7718, 0.5334], ["O", 0.0093, 0.056, 0.8485], ["P", 0.9145, 0.8002, 0.8648], ["O", 0.8067, 0.0566, 0.8012], ["P", 0.1025, 0.3494, 0.9034], ["O", 0.4322, 0.9608, 0.9152], ["O", 0.1485, 0.5619, 0.8119], ["O", 0.3947, 0.9114, 0.9814], ["O", 0.4666, 0.3236, 0.428], ["O", 0.8144, 0.9476, 0.9392], ["P", 0.1759, 0.6731, 0.9232], ["O", 0.2931, 0.1827, 0.9205], ["O", 0.6674, 0.3354, 0.4509], ["O", 0.5881, 0.1511, 0.4365], ["O", 0.9044, 0.8461, 0.4378], ["O", 0.6936, 0.5989, 0.493], ["P", 0.6193, 0.637, 0.4589], ["O", 0.0051, 0.7172, 0.5858], ["O", 0.4074, 0.8911, 0.5435], ["Sc", 0.283, 0.8416, 0.5826], ["O", 0.86, 0.4702, 0.6086], ["P", 0.5296, 0.1608, 0.6408], ["O", 0.453, 0.1099, 0.9655], ["O", 0.9975, 0.3931, 0.927], ["O", 0.2117, 0.3894, 0.9206], ["O", 0.4748, 0.5008, 0.6407], ["O", 0.8146, 0.2806, 0.6404], ["O", 0.5931, 0.9516, 0.9603], ["O", 0.8201, 0.4227, 0.7412], ["P", 0.6308, 0.4319, 0.8185], ["O", 0.7101, 0.5062, 0.796], ["O", 0.8542, 0.0821, 0.666], ["O", 0.1624, 0.2254, 0.9769], ["O", 0.228, 0.7508, 0.8169], ["O", 0.1808, 0.9586, 0.8198], ["O", 0.7445, 0.3223, 0.9085], ["O", 0.4046, 0.8988, 0.6925], ["O", 0.39, 0.3686, 0.9699], ["O", 0.61, 0.5763, 0.9155], ["O", 0.0826, 0.3773, 0.8641], ["P", 0.3817, 0.5248, 0.6763], ["P", 0.7796, 0.1469, 0.643], ["O", 0.6927, 0.1831, 0.9581], ["O", 0.4787, 0.6762, 0.8712], ["Sc", 0.3199, 0.7767, 0.7174], ["O", 0.7059, 0.3394, 0.84], ["O", 0.3104, 0.8813, 0.7684], ["O", 0.9123, 0.9143, 0.589], ["O", 0.7151, 0.7573, 0.9262], ["P", 0.9728, 0.7453, 0.4547], ["O", 0.9566, 0.3056, 0.496], ["O", 0.4096, 0.0993, 0.5322], ["O", 0.3934, 0.4344, 0.703], ["O", 0.0191, 0.8332, 0.6438], ["O", 0.8254, 0.6338, 0.7598], ["Sc", 0.3884, 0.3263, 0.917], ["O", 0.3938, 0.6483, 0.6863], ["O", 0.5112, 0.2681, 0.4934], ["O", 0.3144, 0.9195, 0.4308], ["O", 0.7506, 0.311, 0.5757], ["O", 0.2688, 0.5132, 0.6519], ["P", 0.0097, 0.8439, 0.5974], ["O", 0.23, 0.6863, 0.4701], ["O", 0.0436, 0.6899, 0.4245], ["O", 0.9315, 0.1368, 0.4514], ["O", 0.2775, 0.9758, 0.4969], ["O", 0.0994, 0.6084, 0.897], ["Sc", 0.9983, 0.5586, 0.5671], ["O", 0.3001, 0.1238, 0.4485], ["P", 0.1818, 0.1614, 0.9398], ["O", 0.8587, 0.5757, 0.5327], ["P", 0.8062, 0.6627, 0.5083], ["P", 0.4497, 0.9404, 0.6551], ["O", 0.7616, 0.1139, 0.6015], ["O", 0.9174, 0.7847, 0.9092], ["O", 0.2636, 0.601, 0.9451], ["P", 0.5224, 0.5613, 0.8808], ["O", 0.7917, 0.7816, 0.5169], ["O", 0.9852, 0.9286, 0.7931], ["O", 0.8623, 0.7751, 0.9761], ["Sc", 0.5127, 0.2186, 0.548], ["P", 0.1692, 0.662, 0.787], ["O", 0.4382, 0.4729, 0.8911], ["O", 0.2516, 0.654, 0.7554], ["O", 0.5078, 0.7412, 0.9443], ["P", 0.5567, 0.2679, 0.4548], ["O", 0.8303, 0.8926, 0.8578], ["O", 0.3704, 0.8893, 0.8371], ["O", 0.6089, 0.5218, 0.8519], ["O", 0.1762, 0.8015, 0.6905], ["O", 0.6603, 0.4194, 0.6272], ["Sc", 0.831, 0.076, 0.8534], ["P", 0.0566, 0.2997, 0.5297], ["O", 0.8842, 0.1622, 0.5457], ["O", 0.5036, 0.5821, 0.4616], ["P", 0.7741, 0.1766, 0.5623]]}, "definitions": "The barrier for holes is the channel's valence edge less the insulator's, and that for electrons is the insulator's conduction edge less the channel's. By our own rule, the glass's valence edge passes over one filled level for every 20 anions, which in oxides usually puts it 0.2 to 0.7 eV under the highest, and with nitrogen can put it further. Its conduction edge passes over up to as many empty levels that are spread over fewer than ten atoms.", "run_times": ["r²SCAN and HSE06 on the channel's crystal in our DFT code (8 atoms): 28 s on 16 vCPUs (AMD EPYC).", "melt, quench and vibrations of the glass with PET-MAD, 6 runs (112 atoms): 2,142 to 3,061 s each on 4 vCPUs (AMD EPYC).", "r²SCAN relaxation of the glass in our DFT code, 5 runs (112 atoms): 196 to 743 s each on 16 vCPUs (AMD EPYC, Intel Xeon).", "levels of the glass in our DFT code, once with HSE06 and twice with dielectric-dependent PBE0, 5 runs (112 atoms): 290 to 446 s each on 16 vCPUs (AMD EPYC, Intel Xeon).", "r²SCAN relaxation of the glass in our DFT code, with no result: 1,686 s on 16 vCPUs (Intel Xeon).", "melt and quench of the insulator on the channel with PET-MAD, 10 runs (252 atoms): 598 to 1,652 s each on 16 vCPUs (AMD EPYC, Intel Xeon).", "r²SCAN relaxation of the stack in our DFT code, 10 runs (252 atoms): 284 to 575 s each on 16 vCPUs (AMD EPYC, Intel Xeon)."]}